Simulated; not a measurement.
{"formula": "BaPt", "space_group": "P6_3/mmc", "property": "electric field gradients and quadrupole couplings", "method": {"name": "r²SCAN", "program": "dft", "known_error": "In our tests on 74 crystals, 83 quadrupole couplings of various elements lay typically 10% from the measured ones, and within 25% four times in five, though small ones can be far off."}, "notes": ["The gradients are for atoms at rest. Vzz is the tensor's principal value of largest size. A coupling is the size of eQVzz/h, for the isotope's tabulated quadrupole moment Q (Stone, IAEA, INDC(NDS)-0833, 2021).", "Spin–orbit coupling is left out, which can move the gradients at and beside Pt. In our tests it moved some heavy elements' by next to nothing, and Bi's in Bi₂Se₃ by over half."], "caution": "The crystal's structure or ground state is in some doubt; see the notes after the results.", "structure": {"cell": {"a": 5.082, "c": 5.452}, "sites": [["Ba", "2c", "1/3", "2/3", 0.25], ["Pt", "2a", 0, 0, 0]], "relaxed_in": "r²SCAN", "starting_structure": "a measured one from the Crystallography Open Database"}, "values": {"sites": {"Ba": {"Vzz_1e21_V_per_m2": 11.1, "asymmetry": 0.0, "Vzz_axis": "along c", "isotope": "137Ba", "quadrupole_coupling_size_MHz": 63.6, "highest_NQR_line_MHz": 31.8}, "Pt": {"Vzz_1e21_V_per_m2": null}}}, "ground_state": {"method": "r²SCAN", "program": "dft", "energy_above_hull_meV_per_atom": 0, "magnetic_order": "none"}, "notes_on_the_results": {"notes": ["In 10²¹ V/m², Vzz comes out as −41.7 (asymmetry 0.00) at Pt. That isn't given as a value, since it's what is left of large parts that cancel, on which our codes have disagreed.", "The remaining notes are on the crystal's structure and ground state.", "Learned potentials relaxed some other structures of this formula and put them higher, and DFT didn't calculate them, so one may still be lower."]}, "run_times": {"this_property": ["r²SCAN single point with electric field gradients (4 atoms, 10,164 k-points): 16 s on 16 vCPUs (AMD EPYC).", "r²SCAN single point with electric field gradients (4 atoms, 3,840 k-points): 26 s on 4 vCPUs (AMD EPYC).", "Together these used 6.0 vCPU-minutes."]}}